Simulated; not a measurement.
{"formula": "Rh4SnSi3", "space_group": "Pm", "property": "electric field gradients and quadrupole couplings", "method": {"name": "r²SCAN", "program": "dft", "known_error": "In our tests on 74 crystals, 83 quadrupole couplings of various elements lay typically 10% from the measured ones, and within 25% four times in five, though small ones can be far off."}, "notes": ["The gradients are for atoms at rest. Vzz is the tensor's principal value of largest size. A site's number counts its element's sites in the structure's order.", "Spin–orbit coupling is left out, which can move the gradients at and beside Sn. In our tests it moved some heavy elements' by next to nothing, and Bi's in Bi₂Se₃ by over half."], "caution": "Some of these results are doubtful; see the notes after them.", "structure": {"cell": {"a": 5.646, "b": 3.247, "c": 6.543, "beta": 91.1}, "sites": [["Rh", "1a", 0, 0, 0], ["Rh", "1a", 0.4891, 0, 0.0714], ["Rh", "1b", 0.0005, 0.5, 0.6289], ["Rh", "1b", 0.4766, 0.5, 0.5096], ["Sn", "1a", 0.8095, 0, 0.363], ["Si", "1a", 0.3047, 0, 0.7345], ["Si", "1b", 0.1999, 0.5, 0.2214], ["Si", "1b", 0.6803, 0.5, 0.8594]], "relaxed_in": "r²SCAN", "starting_structure": "a calculated one from the Open Quantum Materials Database"}, "values": {"sites": {"Rh1": {"Vzz_1e21_V_per_m2": 5.82, "asymmetry": 0.68, "Vzz_axis": "along b"}, "Rh2": {"Vzz_1e21_V_per_m2": 6.91, "asymmetry": 0.32, "Vzz_axis": "along b"}, "Rh3": {"Vzz_1e21_V_per_m2": 5.34, "asymmetry": 0.45, "Vzz_axis": "along b"}, "Rh4": {"Vzz_1e21_V_per_m2": 5.87, "asymmetry": 0.29, "Vzz_axis": "along b"}, "Sn": {"Vzz_1e21_V_per_m2": -13.0, "asymmetry": 0.73}, "Si1": {"Vzz_1e21_V_per_m2": -2.66, "asymmetry": 0.27}, "Si2": {"Vzz_1e21_V_per_m2": -4.02, "asymmetry": 0.41}, "Si3": {"Vzz_1e21_V_per_m2": -4.08, "asymmetry": 0.03}}}, "ground_state": {"method": "r²SCAN", "program": "dft", "energy_above_hull_meV_per_atom": 95, "magnetic_order": "none"}, "notes_on_the_results": {"notes": ["By Löwdin's projections, Rh1's d orbitals hold 8.39 electrons, and dxy + dx²−y² − (dxz + dyz)/2 − dz² is −0.08, with z along the axis of Vzz; Rh2's d orbitals hold 8.41 electrons, and dxy + dx²−y² − (dxz + dyz)/2 − dz² is −0.08, with z along the axis of Vzz; Rh4's d orbitals hold 8.43 electrons, and dxy + dx²−y² − (dxz + dyz)/2 − dz² is −0.08, with z along the axis of Vzz. These counts move charge from anions to cations, so they compare only between sites with like neighbours, and to about 0.03 electron. A positive imbalance makes Vzz more positive, but uneven p orbitals, which aren't counted, often outweigh it.", "At Sn, Si1, Si2 and Si3, a coarser mesh of k-points may change the gradient by up to a quarter, or by 0.04 × 10²¹ V/m² where it is small."]}, "run_times": {"this_property": ["r²SCAN single point with electric field gradients, 2 runs (8 atoms): 56 s (1,540 k-points) and 72 s (3,240 k-points) on 16 vCPUs (Intel Xeon).", "r²SCAN single point (8 atoms, 720 k-points): 26 s on 16 vCPUs (Intel Xeon).", "Together these used 41 vCPU-minutes."]}}